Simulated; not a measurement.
{"formula": "ZnPO3F", "space_group": "P-1", "property": "electric field gradients and quadrupole couplings", "method": {"name": "r²SCAN", "program": "dft", "known_error": "In our tests on 74 crystals, 83 quadrupole couplings of various elements lay typically 10% from the measured ones, and within 25% four times in five, though small ones can be far off."}, "notes": ["The gradients are for atoms at rest. Vzz is the tensor's principal value of largest size. A coupling is the size of eQVzz/h, for the isotope's tabulated quadrupole moment Q (Stone, IAEA, INDC(NDS)-0833, 2021). A site's number counts its element's sites in the structure's order.", "The remaining notes are on the crystal's structure and ground state.", "The gap in r²SCAN is typically 20 to 30% too narrow, by our tests."], "caution": "Some of these results are doubtful; see the notes after them.", "structure": {"cell": {"a": 6.357, "b": 9.397, "c": 9.881, "alpha": 64.63, "beta": 73.1, "gamma": 71.95}, "sites": [["Zn", "2i", 0.0013, 0.0922, 0.3241], ["Zn", "2i", 0.2598, 0.3645, 0.2083], ["Zn", "2i", 0.4211, 0.3631, 0.4836], ["P", "2i", 0.0747, 0.7028, 0.4701], ["P", "2i", 0.2634, 0.5508, 0.852], ["P", "2i", 0.433, 0.9898, 0.7459], ["O", "2i", 0.0573, 0.6648, 0.7855], ["O", "2i", 0.072, 0.8635, 0.4734], ["O", "2i", 0.1294, 0.3657, 0.429], ["O", "2i", 0.2584, 0.5339, 0.0101], ["O", "2i", 0.2652, 0.9259, 0.72], ["O", "2i", 0.2946, 0.5821, 0.5018], ["O", "2i", 0.331, 0.1252, 0.2564], ["O", "2i", 0.4483, 0.1611, 0.6497], ["O", "2i", 0.4813, 0.5927, 0.7421], ["F", "2i", 0.0618, 0.7372, 0.3044], ["F", "2i", 0.2595, 0.3841, 0.8562], ["F", "2i", 0.3592, 0.9806, 0.9135]], "relaxed_in": "r²SCAN", "starting_structure": "a guess, made by putting other elements into another crystal's structure, and relaxing or resizing it with learned potentials"}, "values": {"sites": {"Zn1": {"Vzz_1e21_V_per_m2": 7.59, "asymmetry": 0.02, "Vzz_axis": "at 86° to its shortest bond (to O)", "isotope": "67Zn", "quadrupole_coupling_size_MHz": 22.4, "highest_NQR_line_MHz": 6.71}, "Zn2": {"Vzz_1e21_V_per_m2": 5.59, "asymmetry": 0.51, "Vzz_axis": "at 87° to its shortest bond (to O)", "isotope": "67Zn", "quadrupole_coupling_size_MHz": 16.5, "highest_NQR_line_MHz": 4.73}, "Zn3": {"Vzz_1e21_V_per_m2": 4.21, "asymmetry": 0.94, "Vzz_axis": "at 89° to its shortest bond (to O)", "isotope": "67Zn", "quadrupole_coupling_size_MHz": 12.4, "highest_NQR_line_MHz": 3.32}, "P1": {"Vzz_1e21_V_per_m2": 6.12, "asymmetry": 0.08}, "P2": {"Vzz_1e21_V_per_m2": 6.22, "asymmetry": 0.41}, "P3": {"Vzz_1e21_V_per_m2": 5.36, "asymmetry": 0.43}, "O1": {"Vzz_1e21_V_per_m2": 9.66, "asymmetry": 0.57, "isotope": "17O", "quadrupole_coupling_size_MHz": 5.98, "highest_NQR_line_MHz": 1.7}, "O2": {"Vzz_1e21_V_per_m2": 9.5, "asymmetry": 0.72, "isotope": "17O", "quadrupole_coupling_size_MHz": 5.88, "highest_NQR_line_MHz": 1.63}, "O3": {"Vzz_1e21_V_per_m2": 9.05, "asymmetry": 0.64, "isotope": "17O", "quadrupole_coupling_size_MHz": 5.6, "highest_NQR_line_MHz": 1.57}, "O4": {"Vzz_1e21_V_per_m2": 10.0, "asymmetry": 0.39, "isotope": "17O", "quadrupole_coupling_size_MHz": 6.22, "highest_NQR_line_MHz": 1.81}, "O5": {"Vzz_1e21_V_per_m2": 11.2, "asymmetry": 0.08, "isotope": "17O", "quadrupole_coupling_size_MHz": 6.92, "highest_NQR_line_MHz": 2.07}, "O6": {"Vzz_1e21_V_per_m2": 9.16, "asymmetry": 0.6, "isotope": "17O", "quadrupole_coupling_size_MHz": 5.67, "highest_NQR_line_MHz": 1.6}, "O7": {"Vzz_1e21_V_per_m2": 9.51, "asymmetry": 0.74, "isotope": "17O", "quadrupole_coupling_size_MHz": 5.88, "highest_NQR_line_MHz": 1.62}, "O8": {"Vzz_1e21_V_per_m2": 11.3, "asymmetry": 0.13, "isotope": "17O", "quadrupole_coupling_size_MHz": 7.0, "highest_NQR_line_MHz": 2.09}, "O9": {"Vzz_1e21_V_per_m2": 9.36, "asymmetry": 0.7, "isotope": "17O", "quadrupole_coupling_size_MHz": 5.8, "highest_NQR_line_MHz": 1.61}, "F1": {"Vzz_1e21_V_per_m2": 17.0, "asymmetry": 0.04}, "F2": {"Vzz_1e21_V_per_m2": 16.9, "asymmetry": 0.02}, "F3": {"Vzz_1e21_V_per_m2": 17.2, "asymmetry": 0.03}}}, "ground_state": {"method": "r²SCAN", "program": "dft", "energy_above_hull_meV_per_atom": 0, "magnetic_order": "none"}, "notes_on_the_results": {"notes": ["Where the asymmetry is near 1, Vzz's sign and axis say little."]}, "run_times": {"this_property": ["r²SCAN single point with electric field gradients (36 atoms, 80 k-points): 31 s on 16 vCPUs (AMD EPYC)."]}}